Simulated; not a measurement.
{"formula": "MgPtCu4", "space_group": "F-43m", "property": "orbital make-up of the electronic states", "method": {"name": "r²SCAN, with Löwdin's projections of the states", "program": "our DFT code", "known_error": "In our tests on 61 crystals, our DFT code and VASP agreed within 0.05 eV on a centre and 1 point on a share nine times in ten, but another choice of orbitals often changes a share by 10 to 60% of itself, and typically moves a centre by 0.1 eV, or by 0.3 for an early metal's d and 0.7 for a metal's p."}, "notes": ["Our DFT code projects the states on free atoms' orbitals, made orthogonal by Löwdin's method, and our own script averages over energy, so counts and shares are approximate.", "A shell's centre is the mean energy of the middle 80% of its filled states, over all its element's atoms, and its marks are the means around their 10% and 90% points. Its count includes its share of the bonds, so a formally empty shell has one too.", "Energies are from the Fermi level, and states are counted down to −12 eV. A shell may have gaps between its marks, so its centre is a mean and needn't be a level. Weight in a distant band can pull a mark far out, and the centre too.", "Densities of states are of both spins, and are converged to about 5%, except beside narrow peaks and in dips. Those at the Fermi level are averaged over about 0.1 eV, so beside a steep edge they take in its tail.", "These states are calculated without spin–orbit coupling, which would split Pt 5d."], "caution": "Some of these results are doubtful; see the notes after them.", "values": {"filled_shells": {"Pt 5d": {"electrons_per_atom": 9.3, "centre_eV": -2.99, "lower_mark_eV": -5.0, "upper_mark_eV": -1.3}, "Cu 3d": {"electrons_per_atom": 9.8, "centre_eV": -3.05, "lower_mark_eV": -4.6, "upper_mark_eV": -1.7}}, "states_at_the_fermi_level_per_eV_per_atom": 0.35, "mean_states_per_eV_per_atom_in_ranges_from_the_fermi_level": {"−1.5 to 0 eV": 0.56, "−0.3 to 0 eV": 0.34, "0 to 0.3 eV": 0.34, "0 to 1.5 eV": 0.34}, "shares_at_the_fermi_level_percent": {"Cu 3d": 24, "Pt 5d": 15, "the rest": 61}, "states_at_the_fermi_level_per_eV_per_atom_of_its_element": {"Pt 5d": 0.32, "Cu 3d": 0.13}}, "structure": {"cell": {"a": 6.794}, "sites": [["Mg", "4a", 0, 0, 0], ["Pt", "4c", 0.25, 0.25, 0.25], ["Cu", "16e", 0.6249, 0.6249, 0.6249]], "relaxed_in": "r²SCAN", "starting_structure": "a calculated one from the Alexandria database"}, "ground_state": {"method": "r²SCAN", "program": "our DFT code", "energy_above_hull_meV_per_atom": 96, "magnetic_order": "none"}, "notes_on_the_results": {"notes": ["Within 1.5 eV of the Fermi level the density of states, per eV and atom and averaged over about 0.1 eV, is highest (2.72) at the lower end of that range. Within 1.5 eV of the Fermi level it is lowest (0.28) at +0.65 eV.", "The rest of the states lies in shells that aren't named, such as most elements' outer s, or in no orbital, as between the atoms. At the Fermi level it is so large that the named shells are a poor description. Most metals' empty p shells aren't projected on, so their neighbours' counts and shares take in part of that weight."]}, "run_times": {"this_property": ["Our DFT code, r²SCAN single point with density of states (6 atoms, 9×9×9 k-mesh, 17×17×17 k-mesh for the density of states): 51 s on 4 vCPUs (Intel Xeon)."]}}